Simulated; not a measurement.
{"formula": "Fe2Rh5Cu", "space_group": "I4/mmm", "property": "electric field gradients and quadrupole couplings", "method": {"name": "r²SCAN", "program": "dft", "known_error": "In our tests on 74 crystals, none a known magnet or with a U, 83 quadrupole couplings lay typically 10% from the measured ones, but small ones can be far off, and in four salts with nearly degenerate d orbitals Fe's Mössbauer splittings were mostly 1.6 to 3 times too large."}, "notes": ["The gradients are for atoms at rest. Vzz is the tensor's principal value of largest size. A coupling is the size of eQVzz/h, for the isotope's tabulated quadrupole moment Q (Stone, IAEA, INDC(NDS)-0833, 2021). A site's number counts its element's sites in the structure's order.", "The gradients are those of the magnetic state, whose order, uneven filling of the orbitals or slight distortion can give a site a gradient or an asymmetry that the structure's symmetry forbids. Where it makes a site's atoms differ, the largest is given. An NQR line leaves out the hyperfine field of that order, which would split it.", "The remaining notes are on the crystal's structure and ground state.", "r²SCAN puts the magnetic metals Cr, Fe and Co too low in energy beside many of their compounds, so one that has been made can seem unstable, most of all where that element is among its competing phases.", "r²SCAN can give a metal moments that are too large, or that the real one lacks, and can choose the wrong order."], "caution": "Some of these results are doubtful; see the notes after them.", "structure": {"cell": {"a": 5.372, "c": 7.381}, "sites": [["Fe", "4c", 0, 0.5, 0], ["Rh", "2a", 0, 0, 0], ["Rh", "8f", 0.25, 0.25, 0.25], ["Cu", "2b", 0, 0, 0.5]], "relaxed_in": "r²SCAN", "starting_structure": "a calculated one from the Alexandria database"}, "values": {"sites": {"Fe": {"Vzz_1e21_V_per_m2": 2.79, "asymmetry": 0.0}, "Rh1": {"Vzz_1e21_V_per_m2": -0.95, "asymmetry": 0.0}, "Rh2": {"Vzz_1e21_V_per_m2": -0.81, "asymmetry": 0.61}, "Cu": {"Vzz_1e21_V_per_m2": 0.11, "asymmetry": 0.0, "Vzz_axis": "along c", "isotope": "63Cu", "quadrupole_coupling_size_MHz": 0.603, "highest_NQR_line_MHz": 0.301}}}, "ground_state": {"method": "r²SCAN", "program": "dft", "energy_above_hull_meV_per_atom": 75, "magnetic_order": "ferromagnetic"}, "notes_on_the_results": {"notes": ["At Cu, a coarser mesh of k-points changes the gradient by 8%.", "By Löwdin's projections, Cu's d orbitals hold 9.66 electrons, and dxy + dx²−y² − (dxz + dyz)/2 − dz² is +0.03, with z along the axis of Vzz. These counts move charge from anions to cations, so they compare only between sites with like neighbours, and to about 0.03 electron. A positive imbalance makes Vzz more positive, but uneven p orbitals, which aren't counted, often outweigh it.", "At Fe, Rh1 and Rh2, a coarser mesh of k-points may change the gradient by up to a quarter, or by 0.04 × 10²¹ V/m² where it is small."]}, "run_times": {"this_property": ["r²SCAN single point with electric field gradients, 2 runs (8 atoms, spin-polarised): 36 s (12×12×12 k-mesh) and 70 s (16×16×16 k-mesh) on 16 vCPUs (AMD EPYC).", "r²SCAN single point (8 atoms, 1,024 k-points, spin-polarised): 81 s on 4 vCPUs (AMD EPYC).", "Together these used 34 vCPU-minutes."]}}